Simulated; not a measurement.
{"formula": "FrVI3", "space_group": "P6_3/mmc", "property": "band gap", "method": {"name": "HSE06, without phonons or spin–orbit coupling, but for the values that name the coupling", "program": "dft", "known_error": "In our tests on 44 magnetic insulators of 3d metals, HSE06 missed the measured gap, mostly an edge of absorption, by 0.7 eV on average, and was usually too wide."}, "notes": ["Whether the gap is direct is judged in the zone of the magnetic cell, which is twice as large as the crystal's primitive cell and folds its bands.", "Excitations within a partly filled d shell can absorb light far below this gap.", "That is with the moments along c, and is only an estimate, since a magnet's band edges may be other states in the two methods.", "The remaining notes are on the crystal's structure and ground state.", "Nearly all the compounds of Fr from which the hull is built are copies of like elements' compounds, so a missing competing phase is likelier than usual.", "r²SCAN+U+rVV10 can choose the wrong magnetic order, or give one to a crystal that really has none."], "values": {"band_gap_eV": 3.69, "gap_type": "indirect", "least_direct_gap_eV": 3.79, "band_gap_with_spin_orbit_eV": 3.65, "sizes_of_the_largest_moments_within_atomic_spheres_μB": {"V": 2.67}}, "structure": {"cell": {"a": 8.167, "c": 6.787}, "sites": [["Fr", "2c", "1/3", "2/3", 0.25], ["V", "2a", 0, 0, 0], ["I", "6h", 0.8369, 0.6738, 0.25]], "relaxed_in": "r²SCAN+U+rVV10 (U = 1 eV on V)", "starting_structure": "a guess, made by putting other elements into another crystal's structure, with its cell estimated from like compounds, by learned potentials and a fit to DFT's volumes"}, "ground_state": {"method": "r²SCAN+U+rVV10", "program": "dft", "energy_above_hull_meV_per_atom": 0, "band_gap_eV": 2.81, "band_gap_with_spin_orbit_eV": 2.77, "magnetic_order": "antiferromagnetic"}, "notes_on_the_results": {"notes": ["The gap with spin–orbit coupling is HSE06's, less the 0.04 eV that the coupling takes from the gap in r²SCAN+U+rVV10 on this structure."]}, "run_times": {"this_property": ["HSE06 single point with band energies (20 atoms, 6 k-points, bands at 3 k-points, spin-polarised): 88 s on 32 vCPUs (Intel Xeon)."]}}